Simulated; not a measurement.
{"formula": "Sr2Mn3(HPO4)2(PO4)2", "space_group": "P2_1/c", "property": "surface energy and band edges", "of": {"face": "(0 1 0)", "terminations": ["Mn, with Sr at 0.20 Å beneath it as cut", "Sr, with O at 0.63 Å beneath it as cut"]}, "method": {"name": "r²SCAN+U (U = 1.7 eV on Mn) on a slab", "program": "dft"}, "notes": ["The cut breaks 10.8 Sr–O (2.58 to 3.04 Å) and 6.7 Mn–O (2.12 to 2.19 Å) bonds per nm², for the two new faces together.", "The slab's two sides differ, so its energy and stress are their means, and any pair of numbers is in the order of the terminations.", "With a U, the d or f electrons at a face may have several states, and no other was sought.", "The slab is bare and stoichiometric. A learned potential (PET-OMat) chose its cut.", "The remaining notes are on the crystal's structure and ground state.", "In our tests on oxides of divalent Mn or Ni, the gap in r²SCAN with a U was mostly too narrow, by up to 1.8 eV.", "r²SCAN+U can choose the wrong magnetic order, or give one to a crystal that really has none."], "caution": "Some of these results are doubtful; see the notes after them.", "structure": {"cell": {"a": 7.86, "b": 8.758, "c": 9.655, "beta": 101.67}, "sites": [["Sr", "4e", 0.4265, 0.0231, 0.2662], ["Mn", "2a", 0, 0, 0], ["Mn", "4e", 0.106, 0.6437, 0.0952], ["H", "4e", 0.3954, 0.1575, 0.9285], ["P", "4e", 0.144, 0.2029, 0.7305], ["P", "4e", 0.3503, 0.7155, 0.438], ["O", "4e", 0.0601, 0.1799, 0.8601], ["O", "4e", 0.063, 0.0945, 0.6091], ["O", "4e", 0.1205, 0.1293, 0.1849], ["O", "4e", 0.2427, 0.6246, 0.5244], ["O", "4e", 0.299, 0.6965, 0.2783], ["O", "4e", 0.3419, 0.1715, 0.7746], ["O", "4e", 0.3513, 0.6167, 0.9855], ["O", "4e", 0.4563, 0.1547, 0.0331]], "relaxed_in": "r²SCAN+U (U = 1.7 eV on Mn)", "starting_structure": "a measured one from the Crystallography Open Database", "slab": {"atoms": 162, "thickness_A": 26.3, "surface_cell": {"a": 7.86, "b": 9.66, "gamma": 78.3}}}, "values": {"mean_surface_energy_J_per_m2": null, "ionisation_energy_eV": null, "electron_affinity_eV": null}, "ground_state": {"method": "r²SCAN+U", "program": "dft", "energy_above_hull_meV_per_atom": 0, "magnetic_order": "antiferromagnetic"}, "notes_on_the_results": {"notes": ["As cut, the slab has an electric field inside, from a polar cut or from charge that passes between its sides, and it wasn't relaxed. Another termination of this face needn't have one. Such a field tilts a slab's levels, and makes its energy depend on its thickness. So its figures are unreliable, and none is given as a value.", "The remaining notes are on the crystal's structure and ground state.", "In rougher runs, whose k-points may differ, another magnetic order lies only 2.7 meV per Mn above the one that is given, and has a gap in r²SCAN+U that is about 0.4 eV narrower."], "on_the_method": {"known_error": "None applies, since it gives no value."}}, "run_times": {"this_property": ["The learned potential PET-OMat, first guess at the structure, which DFT may not use (54 atoms): 17 s on 4 vCPUs (AMD EPYC).", "The learned potential PET-OMat, screening and relaxations of candidate slabs, 8 runs: from 9 s (at most 96 atoms) to 26 min (at most 200 atoms, 12 faces) on 16 vCPUs (AMD EPYC), summing to 47 min.", "r²SCAN+U relaxation in a fixed cell, 7 runs (spin-polarised, cell with vacuum): from 2.5 min (108 atoms, 6 k-points, 8 steps) to 14 min (162 atoms, 4 k-points, 14 steps) on 16 vCPUs, summing to 37 min.", "r²SCAN+U single point, 14 runs (spin-polarised): from 22 s (54 atoms, 24 k-points) to 5.5 min (162 atoms, 9 k-points, cell with vacuum) on 16 vCPUs, summing to 33 min.", "r²SCAN+U single point with band energies, 5 runs (spin-polarised): from 19 s (54 atoms, 12 k-points, bands at 1 k-point) to 20 min (162 atoms, 6 k-points, bands at 17 k-points, cell with vacuum) on 16 vCPUs (Intel Xeon), summing to 47 min.", "HSE06 single point with band energies (54 atoms, 12 k-points, bands at 1 k-point, spin-polarised): 96 s on 32 vCPUs (Intel Xeon).", "HSE06 single point, 2 runs (108 atoms, 4 k-points, spin-polarised, cell with vacuum): 11 to 16 min each on 16 vCPUs (Intel Xeon).", "Together these used 52 vCPU-hours.", "These runs were for 5 cuts of its faces together."]}}